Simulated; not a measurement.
{"formula": "Li3(TeO3)(OH)", "space_group": "P2_1/m", "property": "lattice thermal conductivity", "of": {"temperature_K": 300}, "method": {"name": "the phonons' Boltzmann equation with three-phonon, four-phonon and isotope scattering, and wave-like tunnelling between branches, on forces from r²SCAN+rVV10", "program": "The DFT code, phono3py 4.13 and FourPhonon 1.3, with our own scripts for the force constants", "known_error": "In our tests near 300 K, some in PBEsol, crystals that were too anharmonic for this method or had imaginary modes came out at 0.3 to 4 times the measured value."}, "notes": ["An element's sites are numbered in the order in which the structure lists them.", "Wavevectors q are in the reciprocal axes of the conventional cell.", "The values leave out spin–orbit coupling.", "The remaining notes are on the crystal's structure and ground state.", "The gap in r²SCAN+rVV10 is typically 20 to 30% too narrow, by our tests."], "caution": "Some of these results are doubtful; see the notes after them.", "values": {"conductivity_W_per_m_K": null}, "structure": {"cell": {"a": 5.388, "b": 6.299, "c": 6.55, "beta": 113.53}, "sites": [["Li", "2e", 0.2195, 0.25, 0.1508], ["Li", "4f", 0.2468, 0.5165, 0.8433], ["H", "2e", 0.0411, 0.25, 0.458], ["Te", "2e", 0.6728, 0.25, 0.6744], ["O", "2e", 0.0505, 0.25, 0.8144], ["O", "2e", 0.9806, 0.25, 0.2984], ["O", "4f", 0.4032, 0.5257, 0.1735]], "relaxed_in": "r²SCAN+rVV10", "starting_structure": "a measured one from the Crystallography Open Database"}, "ground_state": {"method": "r²SCAN+rVV10", "program": "dft", "energy_above_hull_meV_per_atom": 0, "magnetic_order": "none"}, "notes_on_the_results": {"notes": ["The conductivity isn't settled, since the calculation gives its phonons a mean width of 10.0% of their frequencies, which is too wide for the method, whose limit is 8%. That width may be the method's error, since the crystal has stiff bonds, with phonons up to 3779 cm⁻¹, and where such bonds swing, as in a molecular ion, this method can overstate four-phonon scattering. Without four-phonon scattering, whose calculated rates are unsure once they are so high, the mean width would be 2.0%. The fitted force constants give no imaginary phonon.", "The solution itself came to 3.92 W/(m K), as a mean over directions. That and the figures below may be far off, and count as no values. In our tests, crystals that were too anharmonic mostly came out at 0.4 to 0.9 times their measured conductivities, but CuI at 4 times. The force constants were fitted to the forces in 78 randomly displaced supercells, with Born charges found by perturbation theory with r²SCAN.", "By direction, the solution came to 4.55 W/(m K) along a, 4.80 along b and 2.62 along c, and its principal values are 2.39, 4.57 and 4.80. The lowest lies 5° from the normal to a and b. The lowest isn't settled, since much of it is tunnelling between modes, which this method overestimates across weakly bound layers or chains.", "The heat capacity is 2.57 MJ/(m³ K). In displacements as large as classical thermal motion's, the cubic forces are 22% of the harmonic ones. The strongest bonds set that figure, which says little of a loosely held atom. Over all the modes, most of which carry little heat, the phonons' widths are on average 10.0% of their frequencies, and would be 2.0% without four-phonon scattering. Four-phonon collisions make 29% of the scattering of those that carry the heat.", "Half of the heat is carried by phonons below 53 cm⁻¹, and nine tenths below 220, in a spectrum that reaches 3779 and whose widest gap runs from 816 to 3776. Half is carried by free paths of over 21 nm, in modes that hold 0.99% of the heat capacity. Half is carried by phonons that are faster than 2.4 km/s, and half by those that live longer than 7.9 ps. These medians follow whichever modes still carry the heat, so more scattering can raise them.", "By frequency, in steps of 50 cm⁻¹ from zero, the shares of the heat are 46, 28, 8, 6, 6 and 3%, with 3% above 300. By branch, counted from the lowest at each wavevector, the first 6 carry 16, 29, 26, 3, 3 and 2%, and the other 48 together 21%.", "These are the 8 modes with the largest shares of the heat on this mesh of 441 wavevectors, each with its number of equivalent wavevectors, its frequency, speed and lifetime, and their joint share: branch 3 at q = (1/9, 0, 0), ×2, 36 cm⁻¹, 5.0 km/s, 28 ps, 3.4%; branch 2 at q = (1/9, 1/7, 0), ×4, 30 cm⁻¹, 2.8 km/s, 38 ps, 2.7%; branch 3 at q = (0, 1/7, 0), ×2, 38 cm⁻¹, 4.8 km/s, 21 ps, 2.7%; branch 2 at q = (0, 1/7, 0), ×2, 23 cm⁻¹, 3.0 km/s, 53 ps, 2.6%; branch 3 at q = (1/9, 1/7, 0), ×4, 53 cm⁻¹, 4.5 km/s, 13 ps, 2.5%; branch 2 at q = (1/9, 0, 0), ×2, 22 cm⁻¹, 2.9 km/s, 56 ps, 2.4%; branch 3 at q = (0, 1/7, 1/7), ×4, 47 cm⁻¹, 4.1 km/s, 13 ps, 2.1%; branch 3 at q = (1/9, 0, −1/7), ×2, 38 cm⁻¹, 4.8 km/s, 16 ps, 2.0%. The modes nearest Γ also stand for the longer waves that the mesh misses, so their shares, and those of the lowest frequencies, depend on the mesh. The four-phonon rates are sampled at random, so the lifetime and share of a mode that is scattered mostly that way can be far off.", "It would be 42% higher without four-phonon scattering, 1% higher with one isotope of each element, and 1% lower by relaxation times, which treat every collision as resisting the flow. Tunnelling between modes gives 19% of it, or 0.76 W/(m K), which is left out of the shares of the heat above. Our own correction for the longest sound waves, which phono3py's mesh samples poorly, gives 11% of the conductivity. In grains of 100 nm, whose walls scatter every phonon, it is 3.12 W/(m K), or 80% as much. That includes 0.76 W/(m K) of tunnelling, which was calculated again with the walls' scattering added to the modes' widths. Of the heat in those grains, tunnelling aside, half is carried below 66 cm⁻¹ and nine tenths below 231, and the lowest three branches carry 62%. Tunnelling isn't calculated again for the mean values without four-phonon scattering and with one isotope of each element, but is held at 0.76 W/(m K).", "By the fitted force constants, the lowest optical mode at Γ is 94 cm⁻¹, moving the atoms mostly along a, with 73% of its kinetic energy on Te and 23% on O (11% on O3); and the lowest mode of the waves that double the cell, at q = (0, 0, 1/2), is 41 cm⁻¹, moving the atoms mostly along a, with 62% of its kinetic energy on Te and 29% on O (15% on O3). A mode can be low because its atoms are heavy, so these shares needn't show which atom is held most loosely.", "At 300 K its phonons are strongly damped. Heat then also shifts their frequencies, which is left out, and can change the value by a third or more. The widths and the four-phonon share may be too high, and the conductivity too low, since the crystal has stiff bonds, with phonons up to 3779 cm⁻¹, and where such bonds swing, as in a molecular ion, this method can overstate four-phonon scattering. Hydrogen's zero-point motion is large, and its effect on the force constants is left out. In our test, r²SCAN gave LiH 1.5 times its measured conductivity, and NaH 3 times a pressed pellet's.", "A separate calculation of its harmonic spectrum, by frozen waves, found no imaginary mode at its own wavevectors."]}, "run_times": {"this_property": ["Drawing of randomly displaced supercells: 3 s on 4 vCPUs (AMD EPYC).", "r²SCAN+rVV10 single point, 78 runs: from 5 s (54 atoms, 6 k-points) to 16 s (90 atoms, 6 k-points) on 16 vCPUs (AMD EPYC), summing to 11 min.", "r²SCAN+rVV10 single point, 4 runs (54 atoms, 4 k-points): 15 s each on 4 vCPUs (AMD EPYC), summing to 60 s.", "r²SCAN DFPT permittivity and Born charges with their ground state (18 atoms, 48 k-points, further k-points of its own for the field's response): 9 s on 16 vCPUs (AMD EPYC).", "phono3py and FourPhonon, phonon Boltzmann transport with three-phonon scattering and randomly sampled four-phonon processes, after a fit of force constants to given forces (18 atoms, 441 three-phonon q-points): 4.6 min on 16 vCPUs (Intel Xeon).", "Together these used 4.3 vCPU-hours."]}}